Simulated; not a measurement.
{"formula": "La6WO12", "space_group": "R-3", "property": "point defect", "of": {"defect": "Mg on La's site"}, "method": {"name": "r²SCAN supercell at one k-point, searched from several starting structures in PBEsol, corrected for its size, and set against HSE06's band edges", "program": "VASP 6.6.1, with our DFT code for the band edges and the permittivity, and pydefect 0.10.1 for the correction", "known_error": "Twenty-four acceptors' levels were 0.26 eV from measured ones on average, and mostly too deep; formation energies were 0.5 eV off for Schottky and Frenkel pairs, nearly all in halides, and a like calculation of neutral oxygen vacancies was 0.8 eV off."}, "notes": ["Charges from +3 to −1 were calculated, in a supercell of 57 atoms whose images lie 9.9 Å apart. There, at one mean-value k-point, away from Γ, VASP relaxed 14 defect structures with PBEsol, and then, with r²SCAN, the best at each charge that the defect held. A relaxation stops, often at its first step in the second functional, once it is predicted to gain under 4 meV more in the first or 8 meV in the second, and that gain is counted. One that runs out of steps may have up to 50 meV left. The size correction (after Kumagai and Oba) uses a static permittivity of 20 to 29 by axis.", "The remaining notes are on the crystal's structure and ground state.", "In a wide-gap oxide of Ti, V, Nb, Ta, Mo or W, the gap in r²SCAN is typically 0 to 15% below the measured edge of absorption, by our tests."], "caution": "Some of these results are doubtful; see the notes after them.", "values": {"host_band_gap_eV": 4.57, "stable_charges": [2, 1, -1], "transition_levels": [{"charges": "+2/+1", "above_valence_band_eV": 0.71, "below_conduction_band_eV": 3.86}, {"charges": "+1/-1", "above_valence_band_eV": 1.31, "below_conduction_band_eV": 3.26}], "formation_energy_with_fermi_level_at_valence_band_top_eV": {"+2": 0.11, "+1": 0.82, "0": 2.38, "-1": 3.44}, "formation_energy_with_fermi_level_in_mid_gap_eV": 1.16, "growth_for_these_energies": {"favours_the_defect": "most", "chemical_potentials_from_elements_at_0_K_eV": {"Mg": -4.85, "La": -7.62}, "in_equilibrium_with": ["O₂ gas at 1000 K and 1 bar", "solid La₂WO₆ from the Materials Project", "solid MgO from the Materials Project"]}, "unpaired_electrons": {"+2": 1, "+1": 0, "-1": 0}}, "structure": {"cell": {"a": 10.305, "c": 9.935}, "sites": [["La", "18f", 0.0477, 0.7916, 0.6487], ["W", "3a", 0, 0, 0], ["O", "18f", 0.0372, 0.8095, 0.4045], ["O", "18f", 0.04, 0.8649, 0.8937]], "relaxed_in": "r²SCAN", "starting_structure": "a calculated one from the Alexandria database"}, "ground_state": {"method": "r²SCAN", "program": "our DFT code", "energy_above_hull_meV_per_atom": 0, "magnetic_order": "none"}, "notes_on_the_results": {"notes": ["Aligned by the mean electrostatic potential, HSE06's valence-band top lies 0.66 eV below r²SCAN's, and its conduction-band bottom 0.42 eV above r²SCAN's, whose gap is 3.49 eV with the supercell's settings. These values leave out spin–orbit coupling, which narrows the ground state's gap by 0.10 eV. Unless it is said below, a deep level stays put while those edges move, so its depth changes by that edge's shift.", "The level (+1/−1) takes more than one electron at once (negative U), and there the charge 0 lies 0.25 eV higher.", "At a charge of −1, it has 4 O at 2.01 to 2.11 Å, where La had 7 O at 2.33 to 2.77 Å (of which 3 O are now 2.79 to 3.58 Å away), and lies 0.5 Å off the site. At a charge of +1, it has 5 O at 1.97 to 2.43 Å, where La had 7 O at 2.33 to 2.77 Å (of which 2 O are now 3.44 to 3.57 Å away), and lies 0.7 Å off the site, and one O atom has moved 1.0 Å towards the defect's site, and two O have formed a bond of 1.53 Å. At a charge of +2, with one unpaired electron and 84% of the atoms' spin on two O, it has 5 O at 1.92 to 2.51 Å, where La had 7 O at 2.33 to 2.77 Å (of which 2 O are now 3.42 to 3.58 Å away), and lies 0.8 Å off the site, and one O atom has moved 1.0 Å towards the defect's site, and two O have formed a bond of 1.36 Å.", "The following capture's numbers are only for information, and aren't settled, since its level may in truth be shallow. At a charge of 0 the defect can capture an electron from the conduction-band bottom, which frees 3.51 eV. The atoms then move, by 3.0 amu^½ Å in mass-weighted distance, and give 1.33 eV to phonons, so the emission peaks at 2.18 eV. Of that relaxation, 0.37 eV is the correction for the cell's size, mostly for the ions' polarisation beyond it. The motion and its forces are only those within the cell. By the forces that set off that motion, the phonons' mean energy is 53 meV, and so the Huang–Rhys factor is 25. That makes the band 0.62 eV wide at half its height in the cold, and 0.71 eV at 300 K. The two states' parabolas cross 0.90 eV up, which is the classical barrier to capture without light. Any error in HSE06's gap passes into these energies. This capture is at the level (0/−1), 1.06 eV above the valence-band top and 3.51 eV below the conduction-band bottom. That isn't among the levels above, since the state at a charge of 0 misses being stable by 0.25 eV where it comes nearest. In that state, with one unpaired electron and 84% of the atoms' spin on two O, it has 4 O at 1.97 to 2.06 Å, where La had 7 O at 2.33 to 2.77 Å (of which 3 O are now 2.84 to 3.44 Å away), and lies 0.5 Å off the site.", "O₂ is taken as no richer than at 1000 K and 1 bar, and all else is at 0 K. With the Fermi level less than 1.13 eV below the conduction-band bottom its energy is below zero, so it would form until it had pushed the Fermi level back.", "By this method, the last hole at a charge of +2 is bound hardly more deeply, if at all, than one that traps itself in the perfect crystal, which gains 0.69 eV with its self-interaction avoided. So it may belong or pass to the host, and that charge may not be stable. This Mg has no valence electron left to give once the defect's charge is −1, so at +1 the further holes are on the host's atoms. Only the nearest neighbours are listed, so longer bonds may be left out. In such a compound of W, HSE06's gap may be too wide as well as too narrow, and the levels' depths err with it. The edges' error also passes into the formation energies of charged states, and of those with a shallow or localised carrier."]}, "run_times": {"this_property": ["Our DFT code, r²SCAN single point (19 atoms, 54 k-points): 10 s on 4 vCPUs (AMD EPYC).", "Our DFT code, HSE06 single point with band energies (19 atoms, 3×3×3 k-mesh, bands at 3 k-points): 98 s on 16 vCPUs (AMD EPYC).", "Our DFT code, r²SCAN single point with band energies (19 atoms, 81 k-points, bands at 4 k-points): 17 s on 4 vCPUs (AMD EPYC).", "Our DFT code, r²SCAN DFPT Γ-point phonons, permittivity and Born charges with their ground state (19 atoms, 54 k-points, further k-points of its own for the field's response): 55 s on 16 vCPUs (AMD EPYC).", "pydefect, finite-size charge corrections, 16 runs: 2 to 4 s each on 4 vCPUs, summing to 44 s.", "Its runs, timed or not, include those on the perfect crystal, and any on an element, but not those behind its hull of competing phases."]}}